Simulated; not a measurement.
{"formula": "Sr2AgGe3", "space_group": "Fmmm", "property": "pair of antisites", "of": {"defect": "Ag and Ge on each other's sites", "charge": 0}, "method": {"name": "r²SCAN supercell, relaxed in a fixed cell", "program": "dft", "known_error": "It wasn't checked against measurement; in our tests larger cells changed it by up to 0.52 eV, and may change it by more where the two atoms aren't neighbours or leave their sites."}, "notes": ["Two nearby atoms of unlike elements, from among Ag, Ge and Sr, were exchanged in a supercell of 48 atoms that repeats every 9.3 Å, and all atoms were relaxed in the fixed cell.", "An element's sites are numbered in the order in which the structure lists them."], "values": {"energy_to_exchange_two_nearby_atoms_eV": 0.82}, "structure": {"cell": {"a": 8.702, "b": 9.263, "c": 15.034}, "sites": [["Sr", "8f", 0.25, 0.25, 0.25], ["Sr", "8h", 0, 0.246, 0], ["Ag", "8i", 0, 0, 0.3337], ["Ge", "8i", 0, 0, 0.164], ["Ge", "16n", 0.2471, 0, 0.0819]], "relaxed_in": "r²SCAN", "starting_structure": "a calculated one, made by putting other elements into a structure from the Materials Project or the Crystallography Open Database and relaxing it with the learned potential PET-OMat"}, "ground_state": {"method": "r²SCAN", "program": "dft", "energy_above_hull_meV_per_atom": 0, "magnetic_order": "none"}, "notes_on_the_results": {"notes": ["The cheapest pair that stays exchanged is Ag–Ge2 (2.54 Å), whose exchange takes 0.82 eV.", "The mean distance to the atoms that were nearest to each site goes from 2.54 to 2.53 Å with Ge on Ag's site (2 Ge and 1 Ag) and from 2.49 to 2.52 Å with Ag on Ge2's site (3 Ge).", "A learned potential (PET-OMat) gave DFT its first guesses, and found no other low minimum by pushing the atoms around this pair, leaving aside any in which it goes back. Also relaxed: Ag–Ge1 (2.55 Å), 0.04 eV higher; Ag–Sr2 (5.51 Å), 3.52 eV higher; Ag–Sr1 (7.02 Å), 3.65 eV higher; another Ag–Sr1 (7.02 Å), 3.72 eV higher; Ge1–Sr2 (5.57 Å) from a pushed guess, 4.04 eV higher; Ge2–Sr1 (5.50 Å) from its first guess, 4.07 eV higher; Ge1–Sr2 (5.57 Å) from its first guess, 4.13 eV higher; Ge2–Sr1 (5.50 Å) from a pushed guess, 4.23 eV higher; Ge2–Sr1 (5.52 Å), 4.26 eV higher; Ge1–Sr2 (5.53 Å), 4.86 eV higher. Part of that comparison is only on the relaxation's coarser k-points. Ag–Sr1 (3.42 Å), Ag–Sr2 (3.43 Å), Ge1–Sr2 (3.36 Å), Ge2–Sr1 (3.43 Å), Ge2–Sr2 (3.37 Å), Ge2–Sr2 (3.45 Å), Ge1–Sr1 (3.43 Å), another Ag–Sr1 (3.42 Å), another Ge2–Sr2 (3.37 Å), another Ge2–Sr2 (3.45 Å) and another Ge1–Sr1 (3.43 Å) don't count, since on relaxing one of the two atoms goes back to its own site. Further pairs were relaxed only with that potential, which puts Ge2–Sr2 (7.02 Å) and another Ge2–Sr2 (7.02 Å) higher, though it can misrank them, but can't rule out Ge2–Sr1 (5.56 Å), Ge1–Sr1 (6.99 Å) and another Ge1–Sr1 (6.99 Å)."]}, "run_times": {"this_property": ["The learned potential PET-OMat, relaxations of a supercell with an antisite pair, 2 runs (48 atoms): 39 s (9 defect positions) and 86 s (16 defect positions) on 16 vCPUs.", "r²SCAN relaxation in a fixed cell, 22 runs (48 atoms, 3×3×3 k-mesh): from 53 s (4 steps) to 8.8 min (20 steps) on 16 vCPUs, summing to 63 min.", "r²SCAN single point, 45 runs: from 17 s (12 atoms, 576 k-points) to 4.2 min (48 atoms, 3×3×3 k-mesh, spin-polarised) on 16 vCPUs, summing to 1.8 h.", "r²SCAN single point (12 atoms, 108 k-points): 15 s on 4 vCPUs (AMD EPYC).", "Together these used 47 vCPU-hours.", "Its runs, timed or not, include those on the perfect crystal."]}}